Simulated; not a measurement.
{"formula": "KCuZrS3", "space_group": "Cmcm", "property": "Bader charges", "method": {"name": "r²SCAN, with Bader's analysis of the density", "program": "our DFT code", "known_error": "In our tests on over 100 crystals, our DFT code's and VASP's mean charges of an element differed by 0.01 e in the median, and by about 0.3 e at most, in perchlorates, where our DFT code's match a calculation with all the electrons."}, "notes": ["A Bader charge is not an oxidation state: in a salt it's usually smaller, and in an alloy it also counts how the atoms share the space.", "Our own script averages the atoms' charges, and gives any maximum of the density on a bond between two like atoms of a non-metal or metalloid to those atoms.", "The remaining notes are on the crystal's structure and ground state.", "r²SCAN puts Cu's and Ag's filled d levels too high, so such a compound's gap is typically 0.6 to 1.1 eV too narrow, and can close."], "values": {"mean_charges_e": {"K": 0.84, "Cu": 0.45, "Zr": 2.17, "S": -1.15}, "mean_basin_volumes_Å3": {"K": 20.4, "Cu": 12.6, "Zr": 12.4, "S": 28.1}}, "structure": {"cell": {"a": 3.753, "b": 14.108, "c": 9.807}, "sites": [["K", "4c", 0, 0.2557, 0.25], ["Cu", "4c", 0, 0.5342, 0.25], ["Zr", "4a", 0, 0, 0], ["S", "4c", 0, 0.9368, 0.25], ["S", "8f", 0, 0.379, 0.5544]], "relaxed_in": "r²SCAN", "starting_structure": "a calculated one from the Materials Project"}, "ground_state": {"method": "r²SCAN", "program": "our DFT code", "energy_above_hull_meV_per_atom": 0, "magnetic_order": "none"}, "run_times": {"this_property": ["Our DFT code, r²SCAN single point with Bader charges (12 atoms, 144 k-points): 26 s on 4 vCPUs (AMD EPYC)."]}}